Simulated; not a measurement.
{"step": "CHCHC* → CCHC* + H*", "face": "Ru(0001)", "about": "Part of a network of reactions for the thermal atomic layer deposition of Ru on itself. The slab was cut from the crystal at rev-vdW-DF2's lattice (a = 2.711, c = 4.276 Å), and is 6.4 Å thick, with its lowest 50% of atoms held. In rev-vdW-DF2's tests of this slab with Cl, CO and an adatom, a finer k-mesh than the energies' moved an energy of adsorption by up to 0.01 eV (0.5%), a wider cell (where the site was the same) by 0.01 eV (0.6%), and more held layers by 0.07 eV (3.3%), where the percentages are of those energies' mean size.", "method": "Plane-wave PAW DFT in our DFT code. rev-vdW-DF2 made the structures and vibrations, from starts that learned potentials proposed, and r²SCAN+rVV10, optB88-vdW and RPBE are single points on those structures. optB88-vdW is close kin to rev-vdW-DF2, so their agreement shows little, and RPBE has no dispersion, so it binds large fragments too weakly. A star marks what is adsorbed. Each fragment is alone in its cell on a clean face, where a film that grows is crowded and rough. Energies are electronic, with no zero-point energy unless they say so. The slab is Ru64, with its lowest 32 atoms held, in a cell of 1.02 nm² by 22.5 Å, with a dipole correction. Its k-mesh is 2×2 shifted for structures and 3×3 shifted for energies, which are extrapolated from a Gaussian smearing of 0.2 eV. Each energy had a search for lower electronic states. rev-vdW-DF2's also tested for a magnet, and the other methods have spin only where it found one. Wavenumbers are with the slab held still, so by the reduced mass the stretch of a bond to one of its atoms is too low, by up to about half where that atom is much the lighter. Reactants and products are each at their lowest found, and apart, from runs that aren't among those timed here. Atoms count as bonded within 1.22 times the sum of their covalent radii plus 0.1 Å, and hollows of different stacking aren't told apart.", "search": "The learned potential PET-MAD began 18 scans and 40 guesses with the bonds half made, and refined the lowest, which it also tried at 24 other places. Another learned potential climbed from 32 copies of the lowest tops. DFT tried 1 of the lowest paths, and a lower one may exist. Moves between sites and conformers are taken to be faster than the step. One calculator jumped between all these structures, which is the likely cause of any warning on its trajectory's energy.", "known_errors": ["Against 15 barriers of small molecules on Ru, Rh, Ir and NiAl, derived from measurements (three are those of functionals that match molecular beams, one of them RPBE), the mean absolute error was 0.41 eV (46% of the mean size) in rev-vdW-DF2, 0.50 (55%) in r²SCAN+rVV10, 0.35 (39%) in optB88-vdW and 0.16 (18%) in RPBE. On average rev-vdW-DF2 put the 7 from the gas 0.56 eV (77%) too low, the 5 splittings on the surface 0.29 eV (31%) too low and the 3 recombinations 0.28 eV (22%) too high. In rev-vdW-DF2, 29 differences between them of over 0.2 eV (0.87 on average) were 58% off, and 86% had the right sign. So rev-vdW-DF2 missed our pass mark (0.2 eV and 25%, with differences under 50% off and 85% right in sign). RPBE met it. Trends between faces are barely tested. No measured case had a halogen, a precursor or a large ligand, or was on Mo or a silicide.", "A random 162 steps were searched again on PET-MAD alone, about three times as hard and from another seed. In rev-vdW-DF2 its top was over 0.1 eV lower (about 14% of a typical barrier) in 24, and that much higher in 11. Only 10 of the lower ones were converged saddles that lead to the products, and those were at most 0.5 eV lower.", "As a test of the program alone, VASP made r²SCAN+rVV10 single points on the same structures for 1099 steps of smaller fragments without spin. Its barriers differed from our DFT code's by a mean 0.004 eV (0.6% of their mean size), and by at most 0.03."], "outcome": "The top is a saddle that was converged on DFT's forces, with a negative curvature along its mode. DFT relaxations from its two sides gave the structures before and after it. Those could stop at 0.05 eV/Å, so either may be a shelf and no true minimum.", "top_above_the_reactants_eV": {"rev-vdW-DF2": 0.65, "r²SCAN+rVV10": 0.66, "optB88-vdW": 0.73, "RPBE": 0.7, "range": "0.08 eV, 12% of their mean size (0.08 eV without RPBE)"}, "reaction_energy_eV": {"rev-vdW-DF2": 0.09, "r²SCAN+rVV10": 0.06, "optB88-vdW": 0.17, "RPBE": 0.14, "range": "0.11 eV, 96% of their mean size (0.11 eV without RPBE)", "signs": "agree"}, "rates": {"about": "By transition-state theory, at kT/h over the highest in free energy of the top and the two sides, with no tunnelling, diffusion or count of equivalent paths. Where two fragments meet, a constant is per site, and is to be multiplied by both coverages. The adsorbate's atoms vibrate harmonically on a rigid slab, with imaginary modes and those under 50 cm⁻¹ raised to that, which understates the entropy of what is loosely bound.", "°C": [200, 300, 400], "forward": {"rev-vdW-DF2_zero_point_change_to_the_top_eV": -0.15, "rev-vdW-DF2_prefactor_over_the_top_at_300_°C_per_s": "8.2e+12", "log10_rate_constant_per_s": {"rev-vdW-DF2": [7.6, 8.6, 9.3], "r²SCAN+rVV10": [7.5, 8.5, 9.2], "optB88-vdW": [6.7, 7.9, 8.7], "RPBE": [7.0, 8.1, 8.9], "range": [0.9, 0.7, 0.6], "range_without_RPBE": [0.9, 0.7, 0.6]}}, "backward": {"rev-vdW-DF2_zero_point_change_to_the_top_eV": -0.02, "rev-vdW-DF2_prefactor_over_the_top_at_300_°C_per_s": "1.2e+13", "log10_rate_constant_per_s": {"rev-vdW-DF2": [7.3, 8.4, 9.1], "r²SCAN+rVV10": [6.9, 8.0, 8.8], "optB88-vdW": [7.3, 8.4, 9.1], "RPBE": [7.3, 8.4, 9.1], "range": [0.4, 0.4, 0.3], "range_without_RPBE": [0.4, 0.4, 0.3]}}}, "in_rev-vdW-DF2": {"apart": {"CHCHC*": "C to 3 Ru; C to 1 Ru; C to 2 Ru", "CCHC*": "C to 3 Ru (×2); C to 1 Ru", "H*": "H to 3 Ru"}, "along_the_path": {"before": {"eV_against_the_top_on_the_structures_mesh": -0.67, "parting_C4–H5_Å": 1.11, "bonded": "C to 3 Ru; C to 1 Ru; C to 2 Ru"}, "top": {"eV_against_the_top_on_the_structures_mesh": 0.0, "parting_C4–H5_Å": 1.67, "bonded": "C to 3 Ru (×2); C to 1 Ru; H to 1 Ru"}, "after": {"eV_against_the_top_on_the_structures_mesh": -0.59, "parting_C4–H5_Å": 3.3, "bonded": "C to 3 Ru (×2); C to 1 Ru; H to 3 Ru"}}, "at_the_top": {"bonds_to_the_slab_Å": {"C1–Ru(s)": [2.01, 2.07, 2.09], "C2–Ru(s)": [2.14], "C4–Ru(s)": [2.0, 2.08, 2.09], "H5–Ru(s)": [1.68]}, "own_bonds_Å": {"C1–C2": 1.46, "C2–H3": 1.1, "C2–C4": 1.46}, "bader_charge_e": -0.95, "bader_charges_e": {"C1": -0.48, "C2": -0.07, "H3": 0.08, "C4": -0.42, "H5": -0.06}, "work_function_eV": {"clean": 5.3, "with_it": 5.11}, "d_band_centre_of_the_bonded_atoms_when_clean_eV": -1.46, "largest_move_of_a_slab_atom_Å": 0.16, "wavenumbers_cm-1": "837i 306 320 384 440 488 493 539 631 800 1040 1091 1177 1761 3032", "structure_Å": "C1 0.00 0.00 1.31; C2 0.24 1.27 2.00; H3 -0.40 1.64 2.81; C4 1.23 2.10 1.33; H5 1.10 3.68 1.83; Ru(s) 1.30 -0.90 0.08; Ru(s) -0.19 1.53 -0.07; Ru(s) -1.49 -0.86 0.14; Ru(s) 2.65 1.45 0.07; Ru(s) 1.23 3.83 0.16"}}, "run_times": ["a search for a fragment's poses with the learned potential PET-MAD (69 atoms): 114 s on 16 vCPUs (AMD EPYC).", "a search for a step's saddles with the learned potential PET-MAD (69 atoms): 559 s on 16 vCPUs (AMD EPYC).", "rev-vdW-DF2 search for a saddle and its ends in our DFT code, with the learned potential PET-MAD choosing the steps (69 atoms): 274 s on 16 vCPUs (AMD EPYC).", "rev-vdW-DF2 relaxation of a slab in our DFT code (64 atoms): 29 s on 16 vCPUs (AMD EPYC).", "rev-vdW-DF2 single point on a slab in our DFT code, with a search for lower electronic states, 3 runs (64 to 69 atoms): 16 to 310 s each on 16 vCPUs (AMD EPYC).", "r²SCAN+rVV10 single point on a slab in our DFT code, with a search for lower electronic states, 2 runs (64 to 69 atoms): 110 to 130 s each on 16 vCPUs (AMD EPYC).", "optB88-vdW single point on a slab in our DFT code, with a search for lower electronic states, 2 runs (64 to 69 atoms): 32 to 45 s each on 16 vCPUs (AMD EPYC).", "RPBE single point on a slab in our DFT code, with a search for lower electronic states, 2 runs (64 to 69 atoms): 24 to 56 s each on 16 vCPUs (AMD EPYC).", "searches for saddles and their ends with a learned potential, and not DFT (69 atoms): 13 s on one shared H100.", "rev-vdW-DF2 force constants of an adsorbate by finite differences in our DFT code (69 atoms): 310 s on 16 vCPUs (AMD EPYC)."]}